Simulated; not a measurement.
{"formula": "Sr3Mg7Ag4", "space_group": "C2/m", "property": "orbital make-up of the electronic states", "method": {"name": "r²SCAN, with Löwdin's projections of the states", "program": "our DFT code", "known_error": "In our tests on 61 crystals, our DFT code and VASP agreed within 0.05 eV on a centre and 1 point on a share nine times in ten, but another choice of orbitals often changes a share by 10 to 60% of itself, and typically moves a centre by 0.1 eV, or by 0.3 for an early metal's d and 0.7 for a metal's p."}, "notes": ["Our DFT code projects the states on free atoms' orbitals, made orthogonal by Löwdin's method, and our own script averages over energy, so counts and shares are approximate.", "A shell's centre is the mean energy of the middle 80% of its filled states, over all its element's atoms, and its marks are the means around their 10% and 90% points. Its count includes its share of the bonds, so a formally empty shell has one too.", "Energies are from the Fermi level, and states are counted down to −12 eV. A shell may have gaps between its marks, so its centre is a mean and needn't be a level. Weight in a distant band can pull a mark far out, and the centre too.", "Densities of states are of both spins, and are converged to about 5%, except beside narrow peaks and in dips. Those at the Fermi level are averaged over about 0.1 eV, so beside a steep edge they take in its tail.", "The empty d shell of Sr is projected on for the shares, and not for the counts.", "The d shell of Sr is wide enough to take in part of the neighbours' states, so its weight at the Fermi level can be too high."], "caution": "Some of these results are doubtful; see the notes after them.", "values": {"filled_shells": {"Ag 4d": {"electrons_per_atom": 9.9, "centre_eV": -5.19, "lower_mark_eV": -5.4, "upper_mark_eV": -5.0}}, "states_at_the_fermi_level_per_eV_per_atom": 0.52, "mean_states_per_eV_per_atom_in_ranges_from_the_fermi_level": {"−1.5 to 0 eV": 0.41, "−0.3 to 0 eV": 0.5, "0 to 0.3 eV": 0.52, "0 to 1.5 eV": 0.54}, "shares_at_the_fermi_level_percent": {"Sr 4d": 36, "Ag 4d": 2, "the rest": 63}, "states_at_the_fermi_level_per_eV_per_atom_of_its_element": {"Sr 4d": 0.87, "Ag 4d": 0.028}}, "structure": {"cell": {"a": 17.304, "b": 4.637, "c": 10.814, "beta": 124.24}, "sites": [["Sr", "2a", 0, 0, 0], ["Sr", "4i", 0.3069, 0, 0.2963], ["Mg", "2c", 0, 0, 0.5], ["Mg", "4i", 0.1622, 0, 0.4272], ["Mg", "4i", 0.3196, 0, 0.9841], ["Mg", "4i", 0.49, 0, 0.7019], ["Ag", "4i", 0.1129, 0, 0.8267], ["Ag", "4i", 0.3374, 0, 0.7272]], "relaxed_in": "r²SCAN", "starting_structure": "a calculated one from the Alexandria database"}, "ground_state": {"method": "r²SCAN", "program": "our DFT code", "energy_above_hull_meV_per_atom": 26, "magnetic_order": "none"}, "notes_on_the_results": {"notes": ["Within 1.5 eV of the Fermi level the density of states, per eV and atom and averaged over about 0.1 eV, is highest (0.64) at +0.55 eV. Within 1.5 eV of the Fermi level it is lowest (0.33) at the lower end of that range.", "The rest of the states lies in shells that aren't named, such as most elements' outer s, or in no orbital, as between the atoms. At the Fermi level it is so large that the named shells are a poor description. Most metals' empty p shells aren't projected on, so their neighbours' counts and shares take in part of that weight."]}, "run_times": {"this_property": ["Our DFT code, r²SCAN single point with density of states, 2 runs (14 atoms, 8×8×8 k-mesh, 16×16×16 k-mesh for the density of states): 3.6 to 4.4 min each on 16 vCPUs (AMD EPYC).", "Of these, the runs added for the analysis of the shells (methods run: r²SCAN) used 70 vCPU-minutes.", "Of these, the runs added for the analysis of the Fermi level (methods run: r²SCAN) used 58 vCPU-minutes.", "A calculation may also rest on runs that weren't added for it."]}}